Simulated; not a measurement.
{"formula": "AlCrSe3", "space_group": "P2_1/m", "property": "orbital make-up of the electronic states", "method": {"name": "r²SCAN+rVV10, with Löwdin's projections of the states", "program": "our DFT code", "known_error": "In our tests on 61 crystals, our DFT code and VASP agreed within 0.05 eV on a centre and 1 point on a share nine times in ten, but another choice of orbitals often changes a share by 10 to 60% of itself, and typically moves a centre by 0.1 eV, or by 0.3 for an early metal's d and 0.7 for a metal's p."}, "notes": ["Our DFT code projects the states on free atoms' orbitals, made orthogonal by Löwdin's method, and our own script averages over energy, so counts and shares are approximate.", "A shell's centre is the mean energy of the middle 80% of its filled states, over all its element's atoms, and its marks are the means around their 10% and 90% points. Its count includes its share of the bonds, so a formally empty shell has one too.", "Energies are from the valence-band top, and states are counted down to −17 eV. A shell may have gaps between its marks, so its centre is a mean and needn't be a level. Weight in a distant band can pull a mark far out, and the centre too.", "The shares of the highest filled and the lowest empty state are means over any states that are degenerate with them. Those within 0.3 eV can differ, since a flatter band nearby can outweigh that state.", "The rest of the states lies in shells that aren't named, such as most elements' outer s, or in no orbital, as between the atoms. Most metals' empty p shells aren't projected on, so their neighbours' counts and shares take in part of that weight.", "These states are calculated without spin–orbit coupling, which would split Se 4p.", "The remaining notes are on the crystal's structure and ground state.", "Without a U, the gap in r²SCAN+rVV10 of a compound with moments on an open d shell can be several times too narrow.", "r²SCAN+rVV10 can choose the wrong magnetic order, or give one to a crystal that really has none."], "caution": "The crystal's structure or ground state is in some doubt; see the notes after the results.", "values": {"filled_shells": {"Al 3p": {"electrons_per_atom": 1.7, "centre_eV": null, "lower_mark_eV": null, "upper_mark_eV": -1.7}, "Cr 3d": {"electrons_per_atom": 4.7, "centre_eV": -2.0, "lower_mark_eV": -4.4, "upper_mark_eV": -0.8}, "Se 4p": {"electrons_per_atom": 4.6, "centre_eV": -2.58, "lower_mark_eV": -5.0, "upper_mark_eV": -0.8}}, "shares_within_0.3_eV_of_the_valence_band_top_percent": {"Se 4p": 86, "Cr 3d": 10, "Al 3p": 1, "the rest": 3}, "shares_within_0.3_eV_of_the_conduction_band_bottom_percent": {"Cr 3d": 52, "Se 4p": 28, "Al 3p": 6, "the rest": 14}, "shares_of_the_highest_filled_state_percent": {"Se 4p": 96, "Cr 3d": 2, "the rest": 2}, "shares_of_the_lowest_empty_state_percent": {"Cr 3d": 54, "Se 4p": 21, "Al 3p": 6, "the rest": 19}}, "structure": {"cell": {"a": 6.253, "b": 3.726, "c": 10.147, "beta": 96.9}, "sites": [["Al", "2e", 0.0144, 0.25, 0.2468], ["Cr", "2e", 0.5336, 0.25, 0.6635], ["Se", "2e", 0.2659, 0.25, 0.4488], ["Se", "2e", 0.6383, 0.25, 0.2179], ["Se", "2e", 0.8356, 0.25, 0.8573]], "relaxed_in": "r²SCAN+rVV10", "starting_structure": "a calculated one from the Alexandria database"}, "ground_state": {"method": "r²SCAN+rVV10", "program": "our DFT code", "energy_above_hull_meV_per_atom": 60, "magnetic_order": "antiferromagnetic"}, "notes_on_the_results": {"notes": ["Part of Al 3p lies far down, among the s bands, which pull its lower mark down to −13.1 eV, and can pull its centre too, which comes out at −6.35 eV, so neither is given as a value.", "The remaining notes are on the crystal's structure and ground state.", "The crystal lies 60 meV per atom above another structure of this formula, one built by analogy with a form of GaCrSe₃, in space group Pnma."]}, "run_times": {"this_property": ["Our DFT code, r²SCAN+rVV10 single point with density of states (20 atoms, 63 k-points, 450-point k-mesh for the density of states, spin-polarised): 2.6 min on 16 vCPUs (Intel Xeon)."]}}